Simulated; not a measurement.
{"material": "amorphous Y₆₂Nb₃₈ oxide", "family": "amorphous high-κ oxides", "design": {"base": "Y", "second": "Nb", "second_percent": 38, "third": null, "third_percent": 0, "fourth": null, "fourth_percent": 0, "nitrogen": 0}, "nominal_atomic_percent": {"Nb": 13.19, "O": 65.28, "Y": 21.53}, "method": "One cell of this glass, which learned potentials quenched from the melt and DFT then relaxed. One cell's values scatter about the glass's. Springs kept the hot anions from pairing. So fast a quench leaves more disorder than a real glass has, and the composition may really crystallise or unmix. VASP then calculated the cells in r²SCAN+rVV10 at one k-point, without spin. A cell counts as relaxed if no force is over 0.15 eV/Å. A learned potential proposes how the ions follow a strain or a field, and directions in which it slides are pinned. That can leave one cell's modulus a fifth too high. The moduli are Voigt's averages, an upper bound. Neighbours are counted within 1.32 times the cation's usual distance to its three nearest anions, and their means are over the cations. The mean bond length averages each kind of bond's median. The formation energy is from the elements' crystals and molecules, whose runs had their own cutoff and k-meshes, with no correction. The electrons' responses are plain r²SCAN's. The spectrum is of independent electrons on a finer mesh, with the empty bands raised by HSE06's shift. Tauc's line is fitted where α is 30,000 to 200,000 per cm, and no gap is given where it ends well below the cells' lowest transitions. The index is at 633 nm, from ε∞ in a finite field, with that spectrum's dispersion.", "check_against_measurements": {"summary": "Against measurements on dense films and bulk glasses of oxides and oxynitrides, this method's mean error, and its root-mean-square error in a change, were: density 1% low and 5% (45 cases); Young's modulus 18% low and 21% (29 cases); index 1% high and 3% (34 cases); dielectric constant κ 3% low and 37% (76 cases); Tauc gap 13% low and 23% (31 cases, and 1 with no value). Over amorphous materials of all sorts, they were 1% high and 2% for 50 bond lengths, and 1% high and 13% for 53 coordination numbers. No formation energy or thermal conductivity was compared.", "properties": {"density": {"bar": "met", "least_change_taken_as_resolved": "12%"}, "Young's modulus": {"bar": "missed, with an error in a change of 21% (23% among films), against a bar of 11% and 64% for predicting no change", "least_change_taken_as_resolved": "26%"}, "refractive index": {"bar": "missed, with an error in a change of 4.1% among films, against a bar of 3.5% and 19% for predicting no change", "least_change_taken_as_resolved": "7%"}, "dielectric constant κ": {"bar": "missed, with an error in a change of 37% (45% among films), against a bar of 15% and 90% for predicting no change", "least_change_taken_as_resolved": "57%"}, "Tauc gap": {"bar": "missed, with an error in a change of 23%, against a bar of 9% and 39% for predicting no change", "least_change_taken_as_resolved": "26%"}, "mean bond length": {"bar": "missed, with an error in a change of 2.7% among films, against a bar of 2% and 22% for predicting no change", "least_change_taken_as_resolved": "4%"}, "mean coordination number": {"bar": "missed, with an error in a change of 13% (15% among films), against a bar of 10% and 69% for predicting no change", "least_change_taken_as_resolved": "17%"}}}, "atoms_in_the_cell": {"Nb": 13, "O": 64, "Y": 21}, "density_g_per_cm3": 5.319, "youngs_modulus_gpa": 107.388, "mean_coordination": 6.588, "mean_bond_length_angstrom": 2.21, "formation_energy_ev_per_atom": -3.498, "static_dielectric_constant": 23.749, "refractive_index": 2.115, "tauc_gap_ev": 4.731, "bulk_modulus_gpa": 99.401, "shear_modulus_gpa": 40.679, "electronic_dielectric_constant": 4.304, "hse06_gap_between_levels_at_gamma_ev": 4.388, "failures": [], "structure_from_the_learned_potential": {"cubic_cell_side_angstrom": 10.873, "positions_angstrom": {"Nb": [[8.684, 7.569, 0.107], [2.154, 8.136, 3.182], [7.072, 5.252, 7.455], [2.265, 8.364, 9.753], [4.689, 10.14, 3.221], [1.857, 2.931, 0.453], [9.628, 6.916, 7.242], [1.078, 4.436, 4.096], [6.739, 4.761, 4.017], [9.448, 0.011, 4.115], [5.934, 3.31, 0.19], [1.489, 0.729, 4.194], [1.491, 1.572, 8.252]], "O": [[0.692, 8.373, 1.981], [10.844, 1.267, 5.184], [0.813, 1.546, 10.089], [8.024, 5.857, 3.218], [4.189, 2.571, 0.846], [10.581, 3.607, 3.131], [6.949, 7.04, 0.318], [5.151, 10.279, 9.131], [2.852, 6.967, 1.859], [4.26, 7.57, 10.177], [8.975, 4.964, 7.538], [8.158, 0.803, 2.913], [0.054, 3.07, 8.149], [2.903, 4.81, 4.639], [0.64, 6.83, 7.29], [4.718, 1.138, 3.151], [0.255, 4.326, 5.74], [5.187, 8.327, 6.706], [9.474, 6.99, 9.393], [5.143, 5.674, 3.363], [6.358, 1.295, 10.819], [2.649, 8.859, 8.012], [2.631, 10.092, 3.086], [0.075, 3.834, 0.436], [7.901, 3.592, 0.022], [0.162, 9.507, 4.459], [2.456, 10.777, 5.644], [2.709, 9.631, 0.205], [3.136, 0.898, 8.816], [2.161, 1.243, 1.202], [9.677, 6.262, 1.269], [7.308, 10.133, 7.712], [5.075, 4.998, 0.625], [9.718, 8.864, 7.067], [2.251, 7.76, 5.044], [6.258, 5.706, 5.763], [0.746, 6.218, 3.408], [0.483, 0.137, 7.665], [7.93, 9.193, 10.081], [3.598, 5.312, 7.347], [4.287, 8.2, 3.52], [9.318, 6.86, 5.432], [6.054, 5.853, 8.843], [9.012, 8.868, 1.524], [5.256, 3.276, 9.345], [7.98, 3.475, 4.789], [5.514, 9.745, 1.573], [7.626, 7.287, 7.495], [6.612, 3.545, 2.427], [8.413, 0.746, 5.545], [1.88, 6.453, 9.925], [5.295, 1.244, 6.605], [0.482, 9.05, 9.872], [8.693, 1.579, 8.251], [8.479, 9.256, 4.136], [0.047, 0.5, 2.784], [2.174, 2.415, 3.933], [2.308, 2.733, 6.957], [5.29, 3.35, 4.744], [5.857, 10.169, 4.664], [2.424, 3.706, 9.686], [2.181, 4.234, 1.858], [9.459, 0.507, 10.803], [6.736, 3.426, 7.318]], "Y": [[9.43, 2.752, 6.392], [7.708, 10.657, 0.987], [9.658, 2.566, 9.927], [6.563, 1.558, 4.548], [4.013, 5.421, 9.571], [0.978, 5.992, 1.045], [1.418, 4.767, 7.637], [4.049, 3.504, 2.933], [0.595, 10.488, 0.79], [0.991, 9.056, 6.45], [6.542, 1.24, 8.421], [7.339, 8.917, 5.999], [8.932, 4.218, 1.916], [4.181, 10.28, 7.088], [4.153, 6.645, 5.444], [5.047, 7.078, 1.536], [9.709, 7.582, 3.321], [6.127, 8.294, 8.986], [4.155, 0.426, 10.828], [9.352, 10.293, 8.683], [4.379, 3.254, 6.681]]}}, "structure_relaxed_by_dft": {"cubic_cell_side_angstrom": 10.856, "positions_angstrom": {"Nb": [[8.697, 7.559, 0.096], [2.158, 8.067, 3.174], [7.075, 5.251, 7.468], [2.249, 8.337, 9.715], [4.652, 10.12, 3.217], [1.883, 2.889, 0.464], [9.62, 6.909, 7.204], [1.095, 4.429, 4.103], [6.729, 4.758, 4.02], [9.426, 10.856, 4.095], [5.944, 3.3, 0.22], [1.496, 0.747, 4.143], [1.515, 1.585, 8.242]], "O": [[0.718, 8.346, 1.96], [10.833, 1.239, 5.162], [0.833, 1.55, 10.093], [8.004, 5.853, 3.218], [4.112, 2.582, 0.803], [10.563, 3.62, 3.15], [6.965, 7.036, 0.363], [5.142, 10.271, 9.12], [2.858, 6.909, 1.843], [4.237, 7.56, 10.16], [8.98, 4.956, 7.518], [8.138, 0.818, 2.9], [0.068, 3.066, 8.148], [2.918, 4.82, 4.654], [0.642, 6.839, 7.28], [4.692, 1.137, 3.111], [0.275, 4.327, 5.749], [5.18, 8.308, 6.716], [9.448, 6.956, 9.364], [5.14, 5.664, 3.354], [6.336, 1.3, 10.84], [2.631, 8.874, 7.989], [2.613, 10.057, 3.081], [0.073, 3.827, 0.445], [7.887, 3.604, 0.015], [0.114, 9.46, 4.431], [2.442, 10.785, 5.614], [2.678, 9.614, 0.181], [3.153, 0.927, 8.829], [2.128, 1.218, 1.269], [9.664, 6.258, 1.283], [7.287, 10.124, 7.71], [5.063, 4.979, 0.658], [9.694, 8.856, 7.052], [2.254, 7.764, 5.053], [6.251, 5.679, 5.763], [0.774, 6.229, 3.408], [0.492, 0.143, 7.675], [7.912, 9.175, 10.06], [3.6, 5.32, 7.36], [4.273, 8.17, 3.508], [9.318, 6.857, 5.397], [6.065, 5.84, 8.868], [9.083, 8.896, 1.48], [5.278, 3.286, 9.346], [7.976, 3.455, 4.757], [5.498, 9.718, 1.572], [7.612, 7.265, 7.455], [6.576, 3.52, 2.407], [8.392, 0.718, 5.539], [1.871, 6.413, 9.879], [5.282, 1.265, 6.606], [0.452, 8.988, 9.854], [8.681, 1.59, 8.23], [8.418, 9.239, 4.081], [0.029, 0.485, 2.772], [2.164, 2.453, 3.942], [2.314, 2.744, 6.946], [5.286, 3.34, 4.727], [5.788, 10.165, 4.692], [2.422, 3.685, 9.666], [2.162, 4.215, 1.873], [9.438, 0.512, 10.772], [6.744, 3.426, 7.289]], "Y": [[9.423, 2.743, 6.376], [7.694, 10.62, 0.989], [9.659, 2.574, 9.912], [6.547, 1.549, 4.528], [4.011, 5.393, 9.576], [0.973, 5.953, 1.021], [1.415, 4.78, 7.663], [4.055, 3.528, 2.911], [0.566, 10.435, 0.789], [0.978, 9.065, 6.421], [6.524, 1.26, 8.42], [7.332, 8.938, 5.983], [8.924, 4.201, 1.921], [4.187, 10.272, 7.059], [4.153, 6.641, 5.462], [5.051, 7.072, 1.542], [9.703, 7.582, 3.303], [6.113, 8.283, 8.961], [4.149, 0.403, 10.831], [9.331, 10.29, 8.67], [4.38, 3.283, 6.665]]}}, "run_times": ["melt and quench on the learned potential PET-MAD-S 1.6 (with VASP's single points, to correct its pressure), 6 runs (98 atoms): 8,248 to 15,454 s each on 4 vCPUs (AMD EPYC).", "r²SCAN+rVV10 relaxation in VASP, 6 runs (98 atoms): 333 to 3,164 s each on 16 vCPUs (AMD EPYC, Intel Xeon).", "r²SCAN response to a field in VASP, 4 runs (98 atoms): 1,958 to 3,165 s each on 16 vCPUs (AMD EPYC).", "r²SCAN+rVV10 force constants in VASP, 4 runs (98 atoms): 545 to 683 s each on 16 vCPUs (AMD EPYC).", "r²SCAN+rVV10 elastic constants in VASP, 6 runs (98 atoms): 911 to 1,882 s each on 16 vCPUs (AMD EPYC).", "HSE06 levels in VASP, 4 runs (98 atoms): 327 to 401 s each on 16 vCPUs (AMD EPYC, Intel Xeon).", "r²SCAN optical spectrum in VASP, 4 runs (98 atoms): 712 to 1,205 s each on 16 vCPUs (AMD EPYC)."]}